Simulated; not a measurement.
{"formula": "Ba3Sb2", "space_group": "P-3m1", "property": "refractive index and optical absorption", "method": {"name": "r²SCAN+rVV10 by independent particles, moved to HSE06's gap, without excitons, local fields, phonons or spin–orbit coupling", "program": "dft", "known_error": "In our tests on 54 crystals with direct gaps over 1.2 eV, it missed the refractive index measured below the gap by 3% on average, while Abbe numbers were about a quarter too high, and absorption near the edge was often only half the measured."}, "notes": ["If p, d or f levels of Sb form a band edge, spin–orbit coupling mixes them, which can brighten a weak or forbidden transition, though not one that parity forbids, and can shrink the spread between polarisations."], "caution": "Some of these results are doubtful; see the notes after them.", "values": {"refractive_index_at_long_wavelengths": 2.96, "electronic_permittivity": 8.75, "refractive_index_at_589_nm": 3.25, "refractive_index_at_589_nm_by_polarisation": {"across c": 3.29, "along c": 3.18}, "birefringence_at_long_wavelengths": 0.111, "birefringence_at_589_nm": 0.102, "abbe_number": null, "onset_of_direct_absorption_at_1_per_μm_eV": 1.14, "onset_above_band_gap_eV": 0.51, "onset_of_direct_absorption_at_10_per_μm_eV": 1.61, "direct_absorption_at_589_nm_per_μm": 14, "efficiency_of_an_ideal_solar_cell_0.5_μm_thick_by_direct_absorption_percent": 13.8}, "structure": {"cell": {"a": 5.888, "c": 7.326}, "sites": [["Ba", "1a", 0, 0, 0], ["Ba", "2d", "1/3", "2/3", 0.3028], ["Sb", "2d", "1/3", "2/3", 0.7877]], "relaxed_in": "r²SCAN+rVV10", "starting_structure": "a calculated one from the Open Quantum Materials Database"}, "ground_state": {"method": "r²SCAN+rVV10", "program": "dft", "energy_above_hull_meV_per_atom": 23, "magnetic_order": "none"}, "notes_on_the_results": {"notes": ["Every transition is moved up by 0.31 eV, which makes the least direct gap 1.06 eV, as in HSE06. The band gap in HSE06 is 0.64 eV, and without phonons nothing is absorbed between the two.", "The transition across r²SCAN+rVV10's least direct gap, at K, is weak: its Kane energy 2|p|²/m is 0.45 eV, as a mean over polarisations (0.00 across c and 1.3 along c). The first transition at that point whose mean Kane energy is 1 eV or more lies 2.15 eV higher.", "Some polarisation reaches 1 per μm at 1.07 eV, and at 1.26 eV all of them do, a spread of 0.19 eV. By axis, it is first reached at 1.26 eV across c and 1.07 eV along c.", "Up to 8 eV, the mean ε₂, smoothed by 0.1 eV, has peaks of 11 at 3.0 eV and 10 at 4.6 eV.", "Light of 589 nm lies above the direct gap, so the index there is the real part of a complex one, which we haven't tested and which can change fast with the wavelength. The mean index rises by 0.3076 from 656 to 486 nm, for an Abbe number of 7.3, which doesn't count, since the crystal absorbs at or near those wavelengths.", "Sunlight (AM1.5G) offers 61.2 mA/cm² above the band gap of 0.64 eV, of which a film 500 nm thick on a mirror, with no reflection at its front, absorbs 42.2 by direct transitions. With only the radiative loss of a perfect absorber with that gap, a film's efficiency would be 13.8%. With so indirect a gap a real film also absorbs with a phonon's help, as silicon does, and could be far more efficient.", "Spin–orbit coupling, which is left out, narrows the least direct gap by 0.05 eV, and may move the onsets by as much.", "The onsets share the error of HSE06's gap. In our tests on 27 semiconductors to which it gave under 1 eV, HSE06 missed the measured gap by 0.2 eV on average.", "The remaining notes are on the crystal's structure and ground state.", "The crystal lies 23 meV per atom above another structure of this formula, one from our own calculations in space group Pnma.", "In r²SCAN+rVV10, a gap as narrow as this crystal's is often half the real one, or less."]}, "run_times": {"this_property": ["HSE06 single point with band energies (5 atoms, 100 k-points, bands at 1 k-point): 11 s on 16 vCPUs (AMD EPYC).", "r²SCAN+rVV10 single point with independent-particle optics (5 atoms, 144 k-points, 82 bands, k·p interpolation between the k-points): 30 s on 4 vCPUs (AMD EPYC).", "r²SCAN+rVV10 single point with independent-particle optics (5 atoms, 144 k-points, 1 k-point for the optics, 25 empty bands): 15 s on 4 vCPUs (AMD EPYC).", "Together these used 5.9 vCPU-minutes."]}}